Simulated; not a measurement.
{"formula": "NaCrPaS4", "space_group": "Imma", "property": "relaxed structure and formation energy", "method": {"name": "r²SCAN", "program": "dft", "known_error": "On compounds of Pa to Cm in our tests, with or without rVV10, it missed over 50 measured formation enthalpies by 0.07 to 0.08 eV per atom and 147 volumes by 2.2% on average. Its competing phases and elements may have used any of our builds. Put on one zero, their energies agreed within 0.13 meV per atom in nine of ten, but about one magnetic run in fifty ended in another state."}, "notes": ["A learned potential took the relaxation's first steps, and DFT finished it. No distortion of lower symmetry was looked for, except any that an order of spins or orbitals brings, so the crystal may be unstable against one.", "The values with spin–orbit coupling rest on a further run, with no atom moved and the spins started along c. All the others leave it out. With Pa to Cm we haven't tested the coupling's effect on the formation energy against measurement, and it can differ much between functionals and between programs.", "The hull is built from a list of measured and predicted phases of these elements, in the same method. Most of those were relaxed by a learned potential and then loosely by DFT, which in a few left the potential's cell as it was.", "In our tests the cohesive energies of 22 transition metals missed by 0.4 eV per atom on average, and a compound carries its elements' errors in proportion.", "In our tests the cohesive energies of Th to Cm missed by up to 1 eV per atom.", "The states at the Fermi level are averaged over about 0.1 eV.", "A label such as S1 counts that element's sites, in the structure's order.", "Our list of phases has no other structure of this formula, so none was compared.", "Few compounds of Pa have been made, so a missing competing phase is likelier than usual.", "A partly filled 5f shell has several states in r²SCAN, and a calculation can end in one that is up to 0.1 eV per atom above the lowest, with another gap and another ranking of the magnetic orders.", "The moments on protactinium are the spins alone, without the orbital moment, which opposes the spin and is usually as large or larger. The real moments on protactinium, and their order, may be quite different, or they may vanish.", "Protactinium has no stable isotope, so this crystal is radioactive.", "Without a U, r²SCAN can turn an insulating sulfide or selenide with moments into a metal, as r²SCAN did GaV₄S₈ in our tests, though most such metals had no gap in HSE06 either.", "r²SCAN can give a metal moments that are too large, or that the real one lacks, and can choose the wrong order."], "caution": "Some of these results are doubtful; see the notes after them.", "values": {"formation_energy_eV_per_atom": -1.475, "energy_above_hull_meV_per_atom": 79, "cohesive_energy_eV_per_atom": 4.73, "band_gap_eV": 0.0, "states_at_fermi_level_per_eV_per_atom": 0.27, "unenhanced_sommerfeld_coefficient_mJ_per_K2_per_mol_of_atoms": 0.63, "density_g_per_cm3": 4.47, "volume_Å3_per_atom": 23.04, "magnetic_order": "ferromagnetic", "kind_of_order_is_decided_in_this_method": true, "net_moment_μB_per_formula_unit": 4.0, "formation_energy_with_spin_orbit_eV_per_atom": -1.481, "band_gap_with_spin_orbit_eV": 0.0, "states_at_fermi_level_with_spin_orbit_per_eV_per_atom": 0.42, "dimensions_of_bonding": 3, "is_polar": false, "nearest_neighbours_Å": {"Cr–S": 2.47, "Pa–S": 2.67, "Na–S": 2.68}, "neighbours": {"Na": "4 S (2 at 2.68 and 2 at 2.69 Å) [NaS₄, with angles of 98, 101 and 147°]", "Cr": "6 S (4 at 2.47 and 2 at 2.60 Å) [CrS₆ octahedron, angles 83 to 97°]", "Pa": "6 S (2 at 2.67 and 4 at 2.70 Å) [PaS₆ octahedron, angles 78 to 102°]", "S1": "2 Cr at 2.47 Å, 1 Pa at 2.67 Å and 1 Na at 2.69 Å", "S2": "1 Cr at 2.60 Å, 1 Na at 2.68 Å and 2 Pa at 2.70 Å"}, "shortest_distances_of_other_pairs_Å": {"Cr–Cr": 3.71, "Cr–Pa": 3.81, "Na–Pa": 4.0}, "lowest_mixture_of_other_formulas": [{"formula": "NaCrS2", "space_group": "R-3m", "share_of_atoms": 0.514, "formation_energy_eV_per_atom": -1.269, "structure_is_from": "the Materials Project"}, {"formula": "CrPa8S17", "space_group": "C2/m", "share_of_atoms": 0.371, "formation_energy_eV_per_atom": -1.862, "structure_is_by_analogy": true}, {"formula": "NaPa2S5", "space_group": "P2_1/c", "share_of_atoms": 0.114, "formation_energy_eV_per_atom": -1.835, "structure_is_by_analogy": true}], "energy_above_that_mixture_meV_per_atom": 79}, "structure": {"cell": {"a": 7.426, "b": 8.414, "c": 10.326}, "sites": [["Na", "4e", 0, 0.25, 0.671], ["Cr", "4c", 0.25, 0.25, 0.25], ["Pa", "4a", 0, 0, 0], ["S", "8h", 0, 0.0563, 0.2549], ["S", "8i", 0.228, 0.25, 0.9991]], "relaxed_in": "r²SCAN", "before_relaxation": {"source": "a calculated one from the Alexandria database", "space_group": "Imma", "cell": {"a": 7.551, "b": 8.437, "c": 10.097}, "sites": [["Na", "4e", 0, 0.25, 0.671], ["Cr", "4c", 0.25, 0.25, 0.25], ["Pa", "4a", 0, 0, 0], ["S", "8h", 0, 0.058, 0.2581], ["S", "8i", 0.2236, 0.25, 0.9978]]}}, "notes_on_the_results": {"notes": ["Through its 4 S, Na shares corners with 6 Cr and 6 Pa. Through its 6 S, Cr shares edges with 2 Cr and 4 Pa, and corners with 6 Na. Through its 6 S, Pa shares edges with 4 Cr and 2 Pa, and corners with 6 Na.", "The formation energy is relative to bcc Na, antiferromagnetic bcc Cr, tetragonal Pa and orthorhombic S₈.", "It has no gap, as the valence and conduction bands overlap, by at least 0.29 eV. r²SCAN puts the filled 5f levels of protactinium too high and the empty ones too low, which can close a gap, and then makes its magnetic order unreliable.", "With spin–orbit coupling it has no gap, as the valence and conduction bands, of both spins together, overlap by at least 0.07 eV. Without it there is none, as they overlap by at least 0.29 eV. The two overlaps come from different k-points, so a change in them needn't all be the coupling's."]}, "run_times": {"relaxation_and_ground_state": ["The learned potential PET-OMat, first guess at the structure, which DFT may not use (14 atoms): 7 s on 4 vCPUs (AMD EPYC).", "r²SCAN single point, 2 runs (14 atoms, 3×3×3 k-mesh, spin-polarised): 17 to 57 s each on 4 vCPUs (Intel Xeon).", "r²SCAN single point, 18 runs (spin-polarised): from 11 s (14 atoms, 144 k-points, light settings) to 92 s (56 atoms, 72 k-points) on 16 vCPUs (Intel Xeon), summing to 11 min.", "r²SCAN relaxation, 4 runs (spin-polarised): from 29 s (14 atoms, 5×5×5 k-mesh, 7 steps) to 3.0 min (56 atoms, 36 k-points, 7 steps) on 16 vCPUs (Intel Xeon), summing to 5.1 min.", "r²SCAN single point with band energies, 4 runs (14 atoms, 288 k-points, spin-polarised): from 10 s (bands at 5 k-points) to 61 s (bands at 131 k-points) on 16 vCPUs, summing to 1.9 min.", "r²SCAN single point with density of states (14 atoms, 4×4×4 k-mesh, 8×8×8 k-mesh for the density of states, spin-polarised): 19 s on 16 vCPUs (Intel Xeon).", "r²SCAN+SOC single point with density of states (14 atoms, 4×4×4 k-mesh, 8×8×8 k-mesh for the density of states): 54 s on 16 vCPUs (Intel Xeon).", "r²SCAN+SOC single point with band energies (14 atoms, 4×4×4 k-mesh, bands at 13 k-points): 26 s on 16 vCPUs (Intel Xeon).", "Together these used 5.4 vCPU-hours."]}}